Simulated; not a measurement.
{"formula": "ScZn", "space_group": "Pm-3m", "property": "electron–phonon coupling and superconductivity", "method": {"name": "Harmonic phonons and their coupling to the electrons by linear response in r²SCAN, without spin–orbit coupling, and then the isotropic Eliashberg equations, with an assumed μ* of 0.13, the conventional value (arXiv:cond-mat/9604124), which we take at the phonons' root mean square energy", "program": "dft", "known_error": "In our tests on 39 superconductors it gave 0.3 to 5.5 times the measured transition temperature, and typically 1.3 times, on 20 its λ was typically 1.5 times the value inferred from experiment, and a few metals that hardly superconduct, or don't, got transitions of up to 12 K."}, "notes": ["The mesh of phonons stands for a supercell 14 Å wide. The electrons' smearing of 0.4 eV, with which the phonons were calculated, can hide a weak charge-density wave. For the sums over the Fermi surface, the phonons and their coupling were interpolated onto a much denser mesh.", "With an eighth of the points on the mesh for the Fermi surface, λ comes out within 1%. The full mesh's density of states is within 3% of the converged one. The phonons' own mesh wasn't refined. At q = (0.5, 0, 0) and q = (0.5, 0.5, 0) in the reciprocal axes of the cell that is given, where a distortion would double the primitive cell, the phonons are merely interpolated, so an instability there could be missed.", "A transition temperature of zero means that none was found down to 0.1 K."], "structure": {"cell": {"a": 3.33}, "sites": [["Sc", "1a", 0, 0, 0], ["Zn", "1b", 0.5, 0.5, 0.5]], "relaxed_in": "r²SCAN", "starting_structure": "a measured one from the Crystallography Open Database"}, "values": {"electron_phonon_coupling_lambda": 0.32, "lambda_by_the_element_that_moves": {"Sc": 0.15, "Zn": 0.17}, "three_lowest_branches_share_of_lambda_percent": 55, "most_strongly_coupled_share_of_the_zone_that_gives_half_of_lambda_percent": 37, "superconducting_temperature_K": 0.0, "superconducting_temperature_at_other_mu_star_K": {"0.10": 0.14, "0.16": 0}, "superconducting_temperature_anisotropic_K": 0.0, "sommerfeld_coefficient_with_phonon_enhancement_mJ_per_K2_per_mol_of_formula_units": 4.5, "states_of_both_spins_at_fermi_level_per_eV_per_atom": 0.73, "plasma_energy_eV": 4.7, "root_mean_square_fermi_speed_1e6_m_per_s": 0.47, "coupling_weighted_logarithmic_mean_phonon_energy_meV": 16, "coupling_weighted_root_mean_square_phonon_energy_meV": 20, "lambda_times_mean_square_phonon_energy_meV2": 130, "phonon_energy_below_which_half_of_lambda_lies_meV": 16, "highest_phonon_energy_meV": 31}, "ground_state": {"method": "r²SCAN", "program": "dft", "energy_above_hull_meV_per_atom": 0, "magnetic_order": "none"}, "run_times": {"this_property": ["r²SCAN single point (2 atoms, 256 k-points): 4 s on 4 vCPUs (AMD EPYC).", "r²SCAN relaxation, 2 runs (2 atoms): 7 s (2,916 k-points, 4 steps) and 7 s (5,488 k-points, 2 steps) on 4 vCPUs (AMD EPYC).", "r²SCAN DFPT electron–phonon coupling with its ground state, Boltzmann resistivity and Eliashberg equations (2 atoms, 1,458 k-points, 54-point q-mesh, 35,152-point fine k- and q-mesh): 6.4 min on 16 vCPUs (AMD EPYC).", "Together these used 1.7 vCPU-hours."]}}